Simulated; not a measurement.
{"formula": "MnRh2Ir8", "space_group": "C2/m", "property": "orbital make-up of the electronic states", "method": {"name": "r²SCAN, with Löwdin's projections of the states", "program": "our DFT code", "known_error": "In our tests on 61 crystals, our DFT code and VASP agreed within 0.05 eV on a centre and 1 point on a share nine times in ten, but another choice of orbitals often changes a share by 10 to 60% of itself, and typically moves a centre by 0.1 eV, or by 0.3 for an early metal's d and 0.7 for a metal's p."}, "notes": ["Our DFT code projects the states on free atoms' orbitals, made orthogonal by Löwdin's method, and our own script averages over energy, so counts and shares are approximate.", "A shell's centre is the mean energy of the middle 80% of its filled states, over all its element's atoms, and its marks are the means around their 10% and 90% points. Its count includes its share of the bonds, so a formally empty shell has one too.", "Energies are from the Fermi level, and states are counted down to −12 eV. A shell may have gaps between its marks, so its centre is a mean and needn't be a level. Weight in a distant band can pull a mark far out, and the centre too.", "Densities of states are of both spins, and are converged to about 5%, except beside narrow peaks and in dips. Those at the Fermi level are averaged over about 0.1 eV, so beside a steep edge they take in its tail.", "The rest of the states lies in shells that aren't named, such as most elements' outer s, or in no orbital, as between the atoms. Most metals' empty p shells aren't projected on, so their neighbours' counts and shares take in part of that weight.", "These states are calculated without spin–orbit coupling, which would split Ir 5d.", "The remaining notes are on the crystal's structure and ground state.", "r²SCAN can give a metal moments that are too large, or that the real one lacks, and can choose the wrong order."], "caution": "The crystal's structure or ground state is in some doubt; see the notes after the results.", "values": {"filled_shells": {"Mn 3d": {"electrons_per_atom": 5.6, "centre_eV": -2.98, "lower_mark_eV": -5.6, "upper_mark_eV": -0.9}, "Rh 4d": {"electrons_per_atom": 8.2, "centre_eV": -3.35, "lower_mark_eV": -6.3, "upper_mark_eV": -0.8}, "Ir 5d": {"electrons_per_atom": 7.8, "centre_eV": -3.8, "lower_mark_eV": -6.6, "upper_mark_eV": -0.9}}, "states_at_the_fermi_level_per_eV_per_atom": 0.92, "mean_states_per_eV_per_atom_in_ranges_from_the_fermi_level": {"−1.5 to 0 eV": 0.99, "−0.3 to 0 eV": 0.91, "0 to 0.3 eV": 0.96, "0 to 1.5 eV": 0.96}, "shares_at_the_fermi_level_percent": {"Ir 5d": 68, "Rh 4d": 20, "Mn 3d": 6, "the rest": 6}, "states_at_the_fermi_level_per_eV_per_atom_of_its_element": {"Mn 3d": 0.6, "Rh 4d": 1.03, "Ir 5d": 0.85}}, "structure": {"cell": {"a": 13.796, "b": 3.824, "c": 6.058, "beta": 105.28}, "sites": [["Mn", "2a", 0, 0, 0], ["Rh", "4i", 0.2725, 0, 0.3616], ["Ir", "4i", 0.0905, 0, 0.4553], ["Ir", "4i", 0.1815, 0, 0.9078], ["Ir", "4i", 0.3646, 0, 0.8191], ["Ir", "4i", 0.4553, 0, 0.2716]], "relaxed_in": "r²SCAN", "starting_structure": "a calculated one from the Alexandria database"}, "ground_state": {"method": "r²SCAN", "program": "our DFT code", "energy_above_hull_meV_per_atom": 19, "magnetic_order": "ferromagnetic", "kind_of_order_is_decided_in_this_method": false}, "notes_on_the_results": {"notes": ["Within 1.5 eV of the Fermi level the density of states, per eV and atom and averaged over about 0.1 eV, is highest (1.23) at the lower end of that range. Within 1.5 eV of the Fermi level it is lowest (0.60) at the upper end of that range.", "The remaining notes are on the crystal's structure and ground state.", "The magnetic order is undecided, since the lowest states are too close to rank with confidence."]}, "run_times": {"this_property": ["Our DFT code, r²SCAN single point with density of states (11 atoms, 600 k-points, 3,564-point k-mesh for the density of states, spin-polarised): 3.4 min on 16 vCPUs (AMD EPYC)."]}}